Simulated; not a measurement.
{"formula": "Ni3Se4", "space_group": "C2/m", "property": "magnetic ordering temperature, exchange couplings and magnons", "method": {"name": "r²SCAN linear response, with a classical Monte Carlo", "program": "The DFT code and UppASD 6.0.2"}, "notes": ["The spins are turned slightly, with all the electrons free to relax, and the energy is mapped on E = −Σ J e·e over pairs of unit vectors, so a positive J favours parallel spins.", "The Curie–Weiss temperature is much rougher than an ordering temperature, and can have the wrong sign where couplings compete.", "A coupling's neighbours are the number of such pairs that an atom of its first site has, on average.", "An element's sites are numbered as they come in the structure.", "The remaining notes are on the crystal's structure and ground state.", "A real form can lie above another if it is made at high pressure or temperature. DFT can also misrank two forms, as r²SCAN puts rutile above anatase, and hcp Co above bcc.", "Without a U, r²SCAN can turn an insulating sulfide or selenide with moments into a metal, as r²SCAN did GaV₄S₈ in our tests, though most such metals had no gap in HSE06 either.", "r²SCAN can give a metal moments that are too large, or that the real one lacks, and can choose the wrong order."], "caution": "Some of these results are doubtful; see the notes after them.", "structure": {"cell": {"a": 12.333, "b": 3.637, "c": 6.22, "beta": 121.59}, "sites": [["Ni", "2a", 0, 0, 0], ["Ni", "4i", 0.2598, 0, 0.2463], ["Se", "4i", 0.1217, 0, 0.785], ["Se", "4i", 0.3663, 0, 0.7075]], "relaxed_in": "r²SCAN", "starting_structure": "a measured one from the Crystallography Open Database"}, "values": {"curie_temperature_K": 332, "mean_field_temperature_K": 411, "curie_weiss_temperature_K": -249, "model_keeps_the_order": true, "magnon_bandwidth_meV": 359, "spin_wave_stiffness_meV_Å2": 4900, "exchange_stiffness_pJ_per_m": 6.8, "mean_spins_with_what_they_induce_μB": {"Ni1": 1.04, "Ni2": 0.73}, "chief_couplings": [{"pair": "Ni1–Ni2", "distance_Å": 2.73, "neighbours": 2, "spins": "opposed", "J_meV": -13.2}, {"pair": "Ni1–Ni2", "distance_Å": 4.38, "neighbours": 4, "spins": "opposed", "J_meV": -9.1}, {"pair": "Ni1–Ni2", "distance_Å": 4.42, "neighbours": 4, "spins": "opposed", "J_meV": -2.2}, {"pair": "Ni1–Ni2", "distance_Å": 4.55, "neighbours": 4, "spins": "opposed", "J_meV": -11.1}, {"pair": "Ni2–Ni2", "distance_Å": 3.46, "neighbours": 2, "spins": "parallel", "J_meV": -3.1}, {"pair": "Ni2–Ni2", "distance_Å": 3.64, "neighbours": 2, "spins": "parallel", "J_meV": -0.07}, {"pair": "Ni2–Ni2", "distance_Å": 3.76, "neighbours": 2, "spins": "parallel", "J_meV": 0.12}, {"pair": "Ni2–Ni2", "distance_Å": 8.05, "neighbours": 1, "spins": "parallel", "J_meV": 13.8}, {"pair": "Ni2–Ni2", "distance_Å": 8.05, "neighbours": 1, "spins": "parallel", "J_meV": 1.0}, {"pair": "Ni1–Ni1", "distance_Å": 3.64, "neighbours": 2, "spins": "parallel", "J_meV": 6.8}]}, "ground_state": {"method": "r²SCAN", "program": "dft", "energy_above_hull_meV_per_atom": 40, "magnetic_order": "ferrimagnetic"}, "notes_on_the_results": {"notes": ["In this calculation it is a metal.", "All of one atom's couplings add up to: Ni1 +140, Ni2 +82.9 meV. In such a sum each counts as positive where it favours this order. The model fades them out between 12 and 24 Å, and each sum is of the faded ones, though the chief couplings are given whole. In the model, parallel spins lie 80 meV per spin above this order, with the structure held.", "In the model this order is stable against every small turn, so no spiral, canting or other order lies lower.", "Moments this small change their size as they turn, which the model leaves out, so the temperatures may be wrong by a factor of two or more. Couplings that oppose this order cancel 32% of those that favour it. The Monte Carlo's figure is sensitive to errors in that share. In a ferrimagnet the Curie–Weiss temperature describes only the susceptibility far above the transition, and says little about the transition itself.", "The magnons are from linear spin-wave theory without anisotropy. Their stiffness is the geometric mean of three principal values that run from 3800 to 7500 meV Å². The higher magnons would be broadened by the electrons' spin flips. The model holds these small moments at a fixed size, so its magnons may be far off.", "The response is on a k-mesh of 784 points, with a smearing of 0.1 eV.", "A metal's distant couplings converge slowly. In our test on 142 metals of up to 16 atoms, by the force theorem, a k-mesh 1.5 times as fine, with the couplings faded out by 36 Å, changed the mean-field temperature by a median 1%. It changed those stiffnesses and magnon speeds that we would give as values by a median 3%, and one in ten by over 14%, and it reversed the order's stability against small turns in 9 of the metals.", "The remaining notes are on the crystal's structure and ground state.", "The crystal lies 40 meV per atom above another structure of this formula, one from the Materials Project in space group Fd-3m."]}, "run_times": {"this_property": ["r²SCAN single point (7 atoms, 120 k-points, spin-polarised, light settings): 11 s on 4 vCPUs (AMD EPYC).", "r²SCAN single point with exchange couplings (7 atoms, 784 k-points, spin-polarised): 5.7 min on 16 vCPUs (Intel Xeon).", "UppASD, classical Heisenberg Monte Carlo temperature scan with the model's ground state and spin waves (3 spins and 2,179 couplings per cell, supercells of some thousands of spins): 5.6 min on 4 vCPUs (AMD EPYC).", "Together these used 1.9 vCPU-hours."]}}